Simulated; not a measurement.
{"case": "In in place of Si at the interface of PtSi(001) on Si(001)", "method": "The results below are calculated by density functional theory, and not measured. Each follows the name of its functional. The learned potential PET-MAD relaxed 320 starting structures. From its lowest, undistorted sites and displacements of the best, r²SCAN in our DFT code (PAW, 500 eV, Gaussian smearing of 0.1 eV) relaxed 35 to 0.02 eV/Å on a shifted 2×2 k-mesh, and gave the listed sites' values on 4×4. The slab has a dipole correction. Its two ends are held, at the distance that PET-MAD's relaxation or else the clean cell gave, unless r²SCAN's stress across it was over 0.3 GPa and so reset that. HSE06, also in our DFT code, ran on the whole cell at r²SCAN's structures. Its value is its difference from r²SCAN on 2×2, added to r²SCAN's. Taking that on 2×2 with another shift instead moves the energies and shifts that are given by up to 0.03 eV. Band edges are the bulk crystal's in the same functional, placed in the cell by the potential at its atoms. A site has spin only where a moment is given. Nothing has spin–orbit coupling.", "check_against_measurements": "This method failed its check against measurements: r²SCAN missed 14 segregation and partition energies at silicides and germanides by 0.46 eV (root mean square), against 0.28 eV for guessing zero, though nearly all of those rest on one study each and about half weren't at equilibrium. Its shifts at the lowest site missed 22 measured changes in the effective barrier, mostly at unknown densities of dopant, by 0.26 eV, against 0.29 eV for guessing no change, and had the right sign for only 11 of the 15 that were 0.1 eV or more. No measurement tested the segregation energy from the semiconductor's interior, which site is lowest, the barriers themselves, or any value in HSE06 or at the lower density.", "numerical_checks": "In 24 cases at contacts, r²SCAN single points in VASP came within 0.08 eV of our DFT code's for one segregation energy each and any shift, and a finer k-mesh moved those by up to 0.04 eV. A longer search found no lower site for that energy but for a form of Se in Si that only a dense sheet can take. A slab thinner by a fifth moved four dopants' energies at one contact by up to 0.07 eV from the semiconductor's interior and 0.13 eV from the metal's.", "limits": "This is one ordered interface at 0 K, with one dopant atom in each cell. It has no steps, dislocations, vacancies, clusters or second phases, which can dominate a real sample, and nothing tests whether so much of the dopant would dissolve.", "interface": "Calculated figures here are r²SCAN's, unless another method is named. PtSi (MnP type, space group Pnma, with a = 5.61, b = 3.61 and c = 5.95 Å before straining) is laid with its (001) face on Si(001), and its [0 1 0] direction along the semiconductor's [1 0 0]. The semiconductor has r²SCAN's own lattice, and the contact is strained to fit it, by +0.5% along that direction and −3.0% across it. That leaves it under a mean compression of 2.9 GPa, which a relaxed film lacks. That stress raises a dopant's energy inside the contact by about 0.09 eV for each 5 Å³ that it adds, and does the opposite for one that shrinks the crystal. This orientation was picked because it fits a small cell, and needn't be the one in which a real film grows. Inside the contact, atoms have relaxed 0.07 Å (root mean square) off the strained crystal's sites. The Si ends in a plane of 8 Si, with 2 bonds between those atoms. The next plane has 2 Si, and the one over it 6 Si. The bonds from the semiconductor to the contact, up to 1.2 times the sum of the covalent radii, are 10 Si–Si of 2.32 to 2.49 Å and 2 Si–Pt of 2.44 Å. The contact lacks 1 Pt, whose site 2.6 Å over the boundary is empty. The slab has 29 Å of the semiconductor under 15 Å of the contact. The contact's far face is held on the strained crystal's sites, and is bare. Hydrogen closes every bond of the semiconductor's far face. The learned potential PET-MAD searched over where each crystal ends and how the two lie, with single atoms of Pt and Si added or removed, and r²SCAN relaxed 10 of its lowest structures. The lowest of those was taken. Short anneals with that potential then found no lower arrangement of the same atoms. The search may have missed a lower structure, and kept only abrupt ones, so any mixing or further reaction of the two crystals is left out. The structure wasn't compared with a measured one.", "definitions": "The segregation energy is that of the cell with In on the lowest site found at the interface, less that with it on the lowest found in one side's interior, both in place of Si. It is negative where the dopant prefers the interface, which reaches from about 3.7 Å under the boundary to 3.6 Å over it. The boundary is the height at which Si, below, meets PtSi. The energies in sites count from that lowest site at the interface. Every cell is neutral and has one dopant, so in an interior too the dopants form a sheet. Its carriers can pass to the other side, 1 to 2 nm away, so that reference isn't a bulk crystal's at a set Fermi level. The shift is the doped cell's barrier for electrons less the clean cell's, from the electrostatic potential at the deep atoms of each side, so that it includes any band bending in the first 1 to 2 nm. The barrier for holes changes by as much the other way. A barrier lies between the Fermi level and a band edge of bulk Si, and is negative where the Fermi level is in that band. In was also tried in place of Pt or as an interstitial, with DFT only where the potential put that near the lowest. Sites that replace different atoms are compared at the chemical potentials that the crystals Si and PtSi set.", "warnings": ["There is no value at a lower density, so how far the results are from a lone dopant's is untested.", "Some of these results are doubtful; see the notes after them."], "dopant_density_in_1e14_per_cm2": 0.84, "segregation_energy_eV": {"from the interior of Si": {"r2SCAN": -1.79, "HSE06": -1.95}, "from the interior of PtSi": {"r2SCAN": -0.53, "HSE06": -0.5}}, "electron_barrier_shift_eV": {"r2SCAN": -0.04, "HSE06": -0.07}, "lowest_site_at_the_interface": {"relaxed_in": "r2SCAN", "place": "the second atomic layer of PtSi", "sort": "in place of Si", "height_over_the_boundary_A": 0.9, "neighbours": "2 Si at 2.63 to 2.67 Å and 4 Pt at 2.66 to 3.05 Å", "replaces_atom": 227, "moved_off_that_site_A": 0.4}, "partition_energy_eV": {"inside PtSi less inside Si": {"r2SCAN": -1.25, "HSE06": -1.45}}, "barriers_eV": {"r2SCAN": {"clean": {"for electrons": 0.75, "for holes": 0.03}, "doped": {"for electrons": 0.71, "for holes": 0.07}}, "HSE06": {"clean": {"for electrons": 1.0, "for holes": 0.15}, "doped": {"for electrons": 0.93, "for holes": 0.22}}}, "sites": [{"relaxed_in": "r2SCAN", "place": "the interior of Si", "sort": "in place of Si", "height_over_the_boundary_A": -15.6, "neighbours": "4 Si at 2.53 to 2.54 Å", "replaces_atom": 83, "counts_as_the_interface": false, "energy_eV": {"r2SCAN": 1.79, "HSE06": 1.95}}, {"relaxed_in": "r2SCAN", "place": "the seventh atomic layer of Si", "sort": "in place of Si", "height_over_the_boundary_A": -8.8, "neighbours": "4 Si at 2.53 to 2.54 Å", "replaces_atom": 142, "counts_as_the_interface": false, "energy_eV": {"r2SCAN": 1.79}}, {"relaxed_in": "r2SCAN", "place": "the third atomic layer of Si", "sort": "in place of Si", "height_over_the_boundary_A": -3.2, "neighbours": "4 Si at 2.55 to 2.58 Å", "replaces_atom": 180, "counts_as_the_interface": true, "energy_eV": {"r2SCAN": 1.28, "HSE06": 1.4}, "electron_barrier_shift_eV": {"r2SCAN": 0.02, "HSE06": 0.1}}, {"relaxed_in": "r2SCAN", "place": "the first atomic layer of Si", "sort": "in place of Si", "height_over_the_boundary_A": -0.4, "neighbours": "4 Si at 2.59 to 2.77 Å and 2 Pt at 2.91 to 3.20 Å", "replaces_atom": 192, "counts_as_the_interface": true, "energy_eV": {"r2SCAN": 0.22}, "electron_barrier_shift_eV": {"r2SCAN": 0.04}}, {"relaxed_in": "r2SCAN", "place": "the second atomic layer of PtSi", "sort": "in place of Si", "height_over_the_boundary_A": 0.9, "neighbours": "2 Si at 2.63 to 2.67 Å and 4 Pt at 2.66 to 3.05 Å", "replaces_atom": 227, "moved_off_that_site_A": 0.4, "counts_as_the_interface": true, "energy_eV": {"r2SCAN": 0.0, "HSE06": 0.0}, "electron_barrier_shift_eV": {"r2SCAN": -0.04, "HSE06": -0.07}}, {"relaxed_in": "r2SCAN", "place": "the second atomic layer of PtSi", "sort": "in place of Si", "height_over_the_boundary_A": 1.2, "neighbours": "2 Si at 2.58 to 2.80 Å and 3 Pt at 2.68 to 2.76 Å", "replaces_atom": 234, "counts_as_the_interface": true, "energy_eV": {"r2SCAN": 0.16}, "electron_barrier_shift_eV": {"r2SCAN": 0.04}}, {"relaxed_in": "r2SCAN", "place": "the fourth atomic layer of PtSi", "sort": "in place of Si", "height_over_the_boundary_A": 2.7, "neighbours": "5 Pt at 2.57 to 3.09 Å and 1 Si at 3.04 Å", "replaces_atom": 219, "moved_off_that_site_A": 0.5, "counts_as_the_interface": true, "energy_eV": {"r2SCAN": 0.17}, "electron_barrier_shift_eV": {"r2SCAN": -0.09}}, {"relaxed_in": "r2SCAN", "place": "the interior of PtSi", "sort": "in place of Si", "height_over_the_boundary_A": 7.2, "neighbours": "6 Pt at 2.65 to 2.75 Å and 1 Si at 2.85 Å", "replaces_atom": 282, "counts_as_the_interface": false, "energy_eV": {"r2SCAN": 0.53, "HSE06": 0.5}}, {"relaxed_in": "r2SCAN", "place": "the interior of PtSi", "sort": "in place of Si", "height_over_the_boundary_A": 9.1, "neighbours": "6 Pt at 2.62 to 2.74 Å", "replaces_atom": 294, "counts_as_the_interface": false, "energy_eV": {"r2SCAN": 0.64}}], "change_in_an_electrons_potential_energy": {"about": "In r²SCAN, with the dopant on that lowest site: the median over the other atoms in slices of 4 Å, against the deep atoms of Si.", "height_over_the_boundary_A": [-29, -27, -22, -18, -14, -10, -6, -2, 2, 6, 10, 14], "eV": [0.0, 0.0, 0.0, 0.0, 0.0, 0.0, -0.01, -0.01, 0.05, 0.03, 0.04, 0.04]}, "structures": {"about": "Cartesian positions in Å, both relaxed in r²SCAN. The doped one has the lowest site at the interface, and began from PET-MAD's relaxed structure. Atoms count from 1.", "cell": [[7.6993, 7.6993, 0.0], [-7.6993, 7.6993, 0.0], [0.0, 0.0, 58.7705]], "boundary_z": 37.02, "held_atoms": [1, 2, 9, 10, 17, 18, 25, 26, 33, 34, 41, 42, 49, 50, 57, 58, 65, 66, 67, 68, 69, 70, 71, 72, 73, 74, 75, 76, 77, 78, 79, 80, 245, 246, 247, 248, 258, 259, 260, 261, 271, 272, 273, 274, 284, 285, 286, 287, 297, 298, 299, 300, 310, 311, 312, 313], "clean": ["Si 7.388 7.701 7.873", "Si 0.037 1.927 9.159", "Si -5.742 5.777 10.518", "Si -5.779 7.702 11.878", "Si 3.845 11.553 13.239", "Si -3.850 5.779 14.600", "Si -1.925 1.930 15.961", "Si -1.925 3.855 17.322", "Si -0.311 3.851 7.873", "Si 0.037 5.776 9.159", "Si -5.742 9.627 10.518", "Si 1.921 3.853 11.878", "Si -3.854 7.703 13.239", "Si -3.850 9.629 14.600", "Si -1.925 5.780 15.960", "Si -1.925 7.705 17.322", "Si 3.539 11.551 7.873", "Si -3.813 5.776 9.159", "Si -1.892 1.928 10.518", "Si -1.929 3.853 11.878", "Si 7.695 7.703 13.239", "Si -0.001 1.929 14.599", "Si -5.775 5.780 15.960", "Si -5.775 7.705 17.321", "Si -4.161 7.701 7.873", "Si -3.813 9.626 9.159", "Si -1.892 5.777 10.518", "Si -1.929 7.702 11.878", "Si -0.004 3.854 13.239", "Si 0.000 5.779 14.599", "Si 1.924 1.930 15.960", "Si 1.924 3.855 17.322", "Si 3.538 3.851 7.873", "Si 3.886 5.776 9.159", "Si -1.892 9.627 10.518", "Si -1.929 11.552 11.878", "Si -0.004 7.703 13.239", "Si -0.001 9.629 14.599", "Si 1.924 5.780 15.961", "Si 1.924 7.705 17.322", "Si 3.538 7.701 7.873", "Si 3.886 9.626 9.159", "Si -1.892 13.477 10.518", "Si 5.770 7.702 11.878", "Si -0.004 11.553 13.239", "Si -0.001 13.478 14.599", "Si 1.924 9.629 15.960", "Si 1.924 11.555 17.322", "Si -0.311 7.701 7.873", "Si 0.037 9.626 9.159", "Si 1.957 5.777 10.518", "Si 1.921 7.703 11.878", "Si 3.845 3.854 13.239", "Si 3.849 5.779 14.600", "Si -1.925 9.629 15.961", "Si -1.925 11.555 17.322", "Si -0.311 11.551 7.873", "Si 0.037 13.476 9.159", "Si 1.957 9.627 10.518", "Si 1.921 11.552 11.878", "Si 3.845 7.703 13.239", "Si 3.849 9.629 14.600", "Si 5.774 5.780 15.960", "Si 5.774 7.705 17.322", "H 5.915 7.701 7.670", "H -7.444 7.701 6.500", "H 0.256 3.851 6.500", "H -1.784 3.851 7.670", "H -3.594 3.851 6.500", "H 2.065 11.551 7.670", "H -3.594 7.701 6.500", "H -5.634 7.701 7.670", "H 2.065 3.851 7.670", "H -3.594 11.551 6.500", "H 4.105 7.701 6.500", "H 2.065 7.701 7.670", "H 0.256 7.701 6.500", "H -1.784 7.701 7.670", "H 0.256 11.551 6.500", "H -1.784 11.551 7.670", "Si 0.000 0.006 18.683", "Si 0.000 1.931 20.044", "Si -5.773 5.782 21.406", "Si -5.771 7.707 22.766", "Si -3.847 3.858 24.129", "Si -3.846 5.784 25.489", "Si -1.915 1.934 26.848", "Si -1.909 3.861 28.206", "Si 0.001 15.401 29.560", "Si 0.000 3.856 18.683", "Si 0.001 5.781 20.044", "Si 1.926 1.932 21.404", "Si 1.927 3.857 22.764", "Si -3.847 7.709 24.129", "Si -3.844 9.634 25.490", "Si -1.916 5.784 26.846", "Si -1.918 7.703 28.215", "Si 0.007 3.853 29.586", "Si -3.850 3.856 18.682", "Si -3.849 5.780 20.043", "Si -1.924 1.932 21.406", "Si -1.923 3.858 22.767", "Si 0.003 0.008 24.125", "Si 0.005 1.933 25.485", "Si -5.773 5.782 26.847", "Si -5.772 7.709 28.203", "Si 3.857 11.541 29.546", "Si -3.850 7.705 18.682", "Si -3.849 9.631 20.043", "Si -1.925 5.781 21.404", "Si -1.924 7.706 22.765", "Si 0.003 3.859 24.126", "Si 0.006 5.784 25.487", "Si 1.930 1.936 26.847", "Si 1.927 3.855 28.216", "Si -3.851 7.690 29.564", "Si 3.850 3.856 18.683", "Si 3.850 5.782 20.043", "Si -1.925 9.632 21.405", "Si -1.925 11.558 22.765", "Si 0.000 7.708 24.125", "Si -0.004 9.632 25.486", "Si 1.925 5.785 26.858", "Si 1.925 7.717 28.214", "Si 3.853 3.867 29.574", "Si 3.849 7.706 18.683", "Si 3.850 9.631 20.044", "Si 5.774 5.783 21.405", "Si 5.774 7.708 22.768", "Si -0.002 11.558 24.127", "Si 0.000 13.483 25.488", "Si 1.916 9.636 26.847", "Si 1.917 11.558 28.210", "Si 3.849 7.732 29.575", "Si 0.000 7.706 18.683", "Si 0.000 9.631 20.044", "Si 1.926 5.783 21.405", "Si 1.926 7.709 22.766", "Si 3.850 3.858 24.127", "Si 3.846 5.782 25.489", "Si -1.922 9.635 26.859", "Si -1.921 11.568 28.214", "Si 0.005 7.715 29.582", "Si 0.000 11.556 18.683", "Si 0.001 13.481 20.045", "Si 1.926 9.633 21.405", "Si 1.926 11.557 22.768", "Si 3.849 7.710 24.131", "Si 3.851 9.636 25.495", "Si 5.770 5.785 26.845", "Si 5.772 7.707 28.208", "Si -0.003 11.584 29.586", "Si -0.026 1.907 30.930", "Si 1.952 13.450 32.328", "Si -5.702 7.692 33.640", "Si -3.805 3.866 35.079", "Si -3.688 5.878 36.308", "Si 0.020 5.785 30.943", "Si -5.782 9.588 32.236", "Si 1.932 3.808 33.561", "Si -3.766 7.810 35.014", "Si -3.224 9.709 36.348", "Si -3.864 5.743 30.907", "Si 5.778 9.621 32.353", "Si -1.896 3.865 33.688", "Si -7.620 7.648 34.977", "Si 0.213 1.956 36.176", "Si -3.842 9.621 30.907", "Si -1.943 5.735 32.245", "Si -1.926 7.652 33.565", "Si 0.083 3.948 34.993", "Si 0.628 5.841 36.339", "Si 3.851 5.810 30.923", "Si -1.924 9.634 32.275", "Si -1.957 11.607 33.585", "Si -0.029 7.664 34.933", "Si -0.787 9.536 36.165", "Si 3.867 9.655 30.955", "Si 5.760 5.849 32.297", "Si 5.735 7.719 33.777", "Si -0.129 11.524 35.057", "Si -0.045 13.456 36.441", "Si 0.006 9.655 30.932", "Si 1.953 5.812 32.312", "Si 1.931 7.794 33.654", "Si 3.827 3.830 34.933", "Si 3.072 5.700 36.180", "Si 0.013 13.511 30.965", "Si 1.931 9.691 32.297", "Si 1.902 11.555 33.764", "Si 3.755 7.747 35.186", "Si 3.790 9.749 36.647", "Pt 0.093 6.270 38.673", "Pt 3.129 5.503 41.977", "Pt -2.775 11.153 42.594", "Pt 1.738 3.977 39.508", "Si 2.109 6.350 39.981", "Si 3.740 4.859 38.265", "Si -4.591 10.529 41.111", "Pt -3.806 10.092 38.690", "Pt -0.753 9.310 41.949", "Pt 1.087 7.320 42.585", "Pt -2.132 7.778 39.494", "Si -1.748 10.164 39.949", "Si -0.088 8.738 38.258", "Si -0.755 6.728 41.108", "Si 6.038 9.318 37.501", "Pt -2.739 3.463 39.058", "Pt 0.606 2.972 42.001", "Pt -5.290 8.627 42.569", "Pt -0.483 1.854 39.667", "Si -0.611 4.237 40.066", "Si 1.564 1.822 38.108", "Si -7.222 8.011 41.266", "Si 2.033 13.358 37.536", "Pt -6.547 7.315 39.065", "Pt -3.389 6.690 41.875", "Pt -1.451 4.789 42.484", "Si -4.453 7.938 39.997", "Si -2.215 5.683 38.151", "Si -3.489 4.249 41.149", "Pt 2.264 8.470 38.983", "Pt 5.771 8.152 41.946", "Pt -0.234 13.695 42.609", "Pt 4.494 6.758 39.697", "Si 4.357 9.133 40.195", "Si 6.459 7.060 38.195", "Si -2.095 13.064 41.233", "Pt -1.598 12.302 38.996", "Pt 1.892 11.986 41.955", "Pt 3.638 9.868 42.587", "Pt 0.654 10.643 39.713", "Si 0.496 13.011 40.188", "Si 2.595 11.126 38.342", "Si 1.773 9.237 41.227", "Si 1.165 4.891 43.258", "Pt -0.154 6.008 44.914", "Pt 3.211 5.586 47.955", "Pt -2.737 11.175 48.561", "Pt 1.944 4.250 45.627", "Si 1.220 4.907 49.340", "Si 1.852 6.658 46.273", "Si 3.841 4.803 44.258", "Si -4.641 10.587 47.260", "Pt -0.097 6.026 50.924", "Pt 1.828 4.101 51.614", "Si 1.853 6.643 52.270", "Si 3.778 4.718 50.268", "Si -2.737 8.671 43.203", "Pt -3.993 9.844 44.934", "Pt -0.635 9.436 47.956", "Pt 1.109 7.326 48.557", "Pt -1.909 8.081 45.610", "Si -2.631 8.755 49.337", "Si -2.002 10.489 46.275", "Si -0.016 8.648 44.250", "Si -0.800 6.741 47.256", "Pt -3.946 9.876 50.924", "Pt -2.021 7.951 51.614", "Si -1.996 10.492 52.270", "Si -0.071 8.567 50.268", "Si -1.404 2.366 43.216", "Pt -2.714 3.455 44.885", "Pt 0.645 3.017 47.959", "Pt -5.308 8.605 48.561", "Pt -0.613 1.698 45.609", "Si -1.346 2.341 49.339", "Si -0.722 4.101 46.263", "Si 1.294 2.256 44.241", "Si -7.219 8.039 47.262", "Pt -2.663 3.460 50.924", "Pt -0.738 1.535 51.614", "Si -0.713 4.076 52.270", "Si 1.212 2.151 50.268", "Si -5.297 6.191 43.237", "Pt -6.585 7.283 44.915", "Pt -3.208 6.861 47.957", "Pt -1.457 4.755 48.557", "Pt -4.468 5.541 45.592", "Si -5.197 6.188 49.341", "Si -4.574 7.943 46.271", "Si -2.571 6.098 44.188", "Si -3.363 4.194 47.247", "Pt -6.513 7.309 50.924", "Pt -4.588 5.385 51.614", "Si -4.563 7.926 52.270", "Si -2.638 6.001 50.268", "Si 3.737 7.454 43.221", "Pt 2.404 8.555 44.925", "Pt 5.777 8.159 47.954", "Pt -0.178 13.740 48.551", "Pt 4.525 6.826 45.604", "Si 3.786 7.479 49.333", "Si 4.422 9.238 46.248", "Si 6.399 7.413 44.230", "Si -2.083 13.161 47.250", "Pt 2.470 8.593 50.924", "Pt 4.395 6.668 51.614", "Si 4.420 9.209 52.270", "Si 6.345 7.284 50.268", "Si -0.152 11.267 43.215", "Pt -1.460 12.380 44.933", "Pt 1.931 12.009 47.949", "Pt 3.676 9.900 48.542", "Pt 0.671 10.666 45.599", "Si -0.060 11.325 49.337", "Si 0.550 13.070 46.258", "Si 2.553 11.247 44.225", "Si 1.770 9.313 47.250", "Pt -1.380 12.442 50.924", "Pt 0.545 10.517 51.614", "Si 0.570 13.059 52.270", "Si 2.495 11.134 50.268"], "doped": ["Si 7.388 7.701 7.839", "Si 0.037 1.927 9.125", "Si -5.741 5.780 10.484", "Si -5.772 7.706 11.843", "Si 3.853 11.559 13.204", "Si -3.839 5.786 14.564", "Si -1.912 1.939 15.924", "Si -1.908 3.865 17.285", "Si -0.311 3.851 7.839", "Si 0.037 5.776 9.125", "Si -5.741 9.630 10.484", "Si 1.927 3.857 11.843", "Si -3.846 7.709 13.204", "Si -3.839 9.635 14.564", "Si -1.912 5.789 15.924", "Si -1.908 7.715 17.285", "Si 3.539 11.551 7.839", "Si -3.813 5.776 9.125", "Si -1.891 1.931 10.484", "Si -1.923 3.857 11.843", "Si 7.702 7.709 13.203", "Si 0.011 1.936 14.564", "Si -5.762 5.789 15.924", "Si -5.758 7.715 17.285", "Si -4.161 7.701 7.839", "Si -3.813 9.626 9.125", "Si -1.891 5.780 10.484", "Si -1.923 7.706 11.843", "Si 0.003 3.860 13.203", "Si 0.011 5.786 14.564", "Si 1.937 1.939 15.924", "Si 1.941 3.865 17.285", "Si 3.538 3.851 7.839", "Si 3.886 5.776 9.125", "Si -1.891 9.630 10.484", "Si -1.923 11.556 11.843", "Si 0.003 7.709 13.203", "Si 0.011 9.635 14.564", "Si 1.937 5.789 15.925", "Si 1.941 7.715 17.285", "Si 3.538 7.701 7.839", "Si 3.886 9.626 9.125", "Si -1.891 13.480 10.484", "Si 5.776 7.706 11.843", "Si 0.003 11.559 13.203", "Si 0.011 13.485 14.564", "Si 1.937 9.639 15.924", "Si 1.941 11.564 17.285", "Si -0.311 7.701 7.839", "Si 0.037 9.626 9.125", "Si 1.959 5.780 10.484", "Si 1.927 7.706 11.843", "Si 3.853 3.860 13.204", "Si 3.860 5.786 14.564", "Si -1.913 9.639 15.925", "Si -1.908 11.565 17.285", "Si -0.311 11.551 7.839", "Si 0.037 13.476 9.125", "Si 1.959 9.630 10.484", "Si 1.927 11.556 11.843", "Si 3.853 7.710 13.204", "Si 3.860 9.635 14.564", "Si 5.787 5.789 15.924", "Si 5.791 7.715 17.285", "H 5.915 7.701 7.637", "H -7.444 7.701 6.466", "H 0.256 3.851 6.466", "H -1.784 3.851 7.636", "H -3.594 3.851 6.466", "H 2.065 11.551 7.636", "H -3.594 7.701 6.466", "H -5.634 7.701 7.637", "H 2.065 3.851 7.636", "H -3.594 11.551 6.466", "H 4.105 7.701 6.467", "H 2.065 7.701 7.636", "H 0.256 7.701 6.466", "H -1.784 7.701 7.636", "H 0.256 11.551 6.466", "H -1.784 11.551 7.636", "Si 0.018 0.019 18.646", "Si 0.022 1.944 20.007", "Si -5.750 5.797 21.368", "Si -5.745 7.724 22.727", "Si -3.820 3.877 24.090", "Si -3.814 5.803 25.450", "Si -1.884 1.956 26.805", "Si -1.879 3.882 28.163", "Si 0.041 15.424 29.519", "Si 0.018 3.868 18.646", "Si 0.022 5.794 20.007", "Si 1.949 1.947 21.366", "Si 1.954 3.873 22.725", "Si -3.819 7.727 24.090", "Si -3.812 9.654 25.451", "Si -1.883 5.806 26.806", "Si -1.882 7.725 28.173", "Si 0.038 3.871 29.538", "Si -3.832 3.868 18.645", "Si -3.828 5.794 20.006", "Si -1.901 1.948 21.368", "Si -1.896 3.874 22.729", "Si 0.031 0.027 24.087", "Si 0.038 1.954 25.446", "Si -5.738 5.805 26.811", "Si -5.730 7.733 28.168", "Si 3.891 11.570 29.511", "Si -3.832 7.718 18.646", "Si -3.827 9.644 20.006", "Si -1.902 5.797 21.367", "Si -1.897 7.722 22.727", "Si 0.032 3.878 24.087", "Si 0.039 5.804 25.448", "Si 1.964 1.957 26.808", "Si 1.964 3.877 28.177", "Si -3.806 7.719 29.532", "Si 3.868 3.869 18.646", "Si 3.872 5.795 20.006", "Si -1.901 9.647 21.368", "Si -1.897 11.574 22.728", "Si 0.029 7.726 24.086", "Si 0.028 9.651 25.447", "Si 1.958 5.807 26.820", "Si 1.963 7.739 28.176", "Si 3.896 3.893 29.531", "Si 3.867 7.719 18.646", "Si 3.872 9.644 20.007", "Si 5.797 5.799 21.368", "Si 5.801 7.724 22.730", "Si 0.028 11.577 24.089", "Si 0.035 13.503 25.449", "Si 1.950 9.657 26.809", "Si 1.954 11.580 28.172", "Si 3.895 7.758 29.530", "Si 0.018 7.718 18.646", "Si 0.022 9.644 20.007", "Si 1.949 5.798 21.367", "Si 1.953 7.725 22.727", "Si 3.878 3.877 24.088", "Si 3.878 5.801 25.450", "Si -1.889 9.656 26.818", "Si -1.883 11.591 28.171", "Si 0.041 7.740 29.541", "Si 0.017 11.568 18.646", "Si 0.022 13.494 20.007", "Si 1.949 9.648 21.367", "Si 1.953 11.573 22.729", "Si 3.876 7.728 24.091", "Si 3.881 9.654 25.453", "Si 5.806 5.807 26.803", "Si 5.813 7.731 28.163", "Si 0.035 11.607 29.547", "Si 0.021 1.930 30.889", "Si 1.983 13.490 32.299", "Si -5.656 7.745 33.608", "Si -3.755 3.877 35.020", "Si -3.601 5.881 36.261", "Si 0.049 5.802 30.888", "Si -5.729 9.625 32.189", "Si 2.004 3.849 33.504", "Si -3.726 7.835 34.995", "Si -3.193 9.737 36.340", "Si -3.828 5.774 30.877", "Si 5.826 9.645 32.309", "Si -1.836 3.887 33.642", "Si -7.578 7.722 34.942", "Si 0.236 2.041 36.154", "Si -3.785 9.655 30.873", "Si -1.903 5.764 32.209", "Si -1.890 7.680 33.538", "Si 0.162 4.002 34.928", "Si 0.664 5.877 36.313", "Si 3.899 5.837 30.876", "Si -1.873 9.670 32.261", "Si -1.897 11.649 33.584", "Si 0.010 7.694 34.900", "Si -0.752 9.559 36.150", "Si 3.913 9.679 30.910", "Si 5.807 5.872 32.261", "Si 5.772 7.742 33.732", "Si -0.043 11.536 35.044", "Si 0.126 13.505 36.364", "Si 0.044 9.680 30.895", "Si 1.987 5.832 32.237", "Si 1.948 7.793 33.578", "Si 3.875 3.860 34.917", "Si 3.104 5.717 36.172", "Si 0.052 13.535 30.925", "Si 1.977 9.708 32.247", "Si 1.955 11.575 33.711", "Si 3.760 7.747 35.098", "Si 3.784 9.703 36.510", "Pt 0.108 6.285 38.634", "Pt 3.088 5.452 42.035", "Pt -2.774 11.146 42.592", "Pt 1.731 3.983 39.513", "Si 1.976 6.399 40.116", "Si 3.727 4.900 38.297", "Si -4.602 10.536 41.108", "Pt -3.794 10.117 38.689", "Pt -0.750 9.306 41.947", "Pt 1.082 7.303 42.565", "Pt -2.103 7.803 39.498", "Si -1.747 10.182 39.959", "Si -0.078 8.744 38.243", "Si -0.781 6.710 41.114", "Si 5.994 9.768 37.419", "Pt -2.707 3.559 39.096", "Pt 0.559 2.937 41.961", "Pt -5.324 8.606 42.512", "Pt -0.555 1.732 39.648", "Si -0.598 4.231 40.087", "Si 1.552 1.826 38.127", "Si -7.255 7.933 41.212", "Si 2.169 13.317 37.533", "Pt -6.410 7.266 39.013", "Pt -3.384 6.710 41.885", "Pt -1.458 4.795 42.536", "Si -4.413 7.974 39.997", "Si -2.184 5.715 38.132", "Si -3.500 4.275 41.182", "Pt 2.262 8.489 39.004", "Pt 5.732 8.131 41.951", "Pt -0.247 13.686 42.620", "Pt 4.328 6.737 39.810", "Si 4.379 9.169 40.176", "In 6.146 7.186 37.914", "Si -2.108 13.074 41.241", "Pt -1.587 12.319 39.041", "Pt 1.875 11.970 41.961", "Pt 3.629 9.869 42.598", "Pt 0.658 10.643 39.689", "Si 0.514 13.009 40.183", "Si 2.653 11.035 38.298", "Si 1.761 9.263 41.240", "Si 1.116 4.841 43.266", "Pt -0.154 6.010 44.926", "Pt 3.205 5.579 47.959", "Pt -2.745 11.171 48.555", "Pt 1.919 4.225 45.630", "Si 1.214 4.900 49.339", "Si 1.847 6.645 46.276", "Si 3.830 4.777 44.280", "Si -4.651 10.580 47.257", "Pt -0.097 6.026 50.924", "Pt 1.828 4.101 51.614", "Si 1.853 6.643 52.271", "Si 3.778 4.718 50.268", "Si -2.743 8.681 43.203", "Pt -4.012 9.836 44.911", "Pt -0.640 9.435 47.955", "Pt 1.103 7.320 48.557", "Pt -1.914 8.089 45.612", "Si -2.635 8.752 49.336", "Si -2.015 10.489 46.271", "Si -0.022 8.648 44.246", "Si -0.806 6.744 47.259", "Pt -3.946 9.876 50.924", "Pt -2.021 7.951 51.614", "Si -1.996 10.492 52.271", "Si -0.071 8.567 50.268", "Si -1.431 2.354 43.215", "Pt -2.722 3.450 44.898", "Pt 0.632 3.003 47.965", "Pt -5.309 8.603 48.558", "Pt -0.623 1.688 45.609", "Si -1.355 2.335 49.340", "Si -0.728 4.096 46.270", "Si 1.277 2.224 44.217", "Si -7.224 8.037 47.261", "Pt -2.663 3.460 50.924", "Pt -0.738 1.535 51.614", "Si -0.713 4.076 52.271", "Si 1.212 2.151 50.268", "Si -5.301 6.181 43.232", "Pt -6.589 7.282 44.906", "Pt -3.213 6.857 47.955", "Pt -1.459 4.756 48.559", "Pt -4.476 5.540 45.595", "Si -5.200 6.186 49.341", "Si -4.581 7.941 46.267", "Si -2.582 6.113 44.201", "Si -3.368 4.193 47.252", "Pt -6.513 7.309 50.924", "Pt -4.588 5.385 51.614", "Si -4.563 7.926 52.271", "Si -2.638 6.001 50.268", "Si 3.724 7.435 43.233", "Pt 2.386 8.541 44.921", "Pt 5.767 8.153 47.955", "Pt -0.177 13.741 48.551", "Pt 4.510 6.819 45.612", "Si 3.781 7.474 49.334", "Si 4.409 9.231 46.248", "Si 6.386 7.407 44.233", "Si -2.086 13.158 47.255", "Pt 2.470 8.593 50.924", "Pt 4.395 6.668 51.614", "Si 4.420 9.209 52.271", "Si 6.345 7.284 50.268", "Si -0.166 11.261 43.224", "Pt -1.466 12.388 44.938", "Pt 1.926 12.007 47.950", "Pt 3.667 9.897 48.540", "Pt 0.666 10.666 45.601", "Si -0.065 11.322 49.336", "Si 0.549 13.072 46.259", "Si 2.547 11.245 44.233", "Si 1.761 9.307 47.249", "Pt -1.380 12.442 50.924", "Pt 0.545 10.517 51.614", "Si 0.570 13.059 52.271", "Si 2.495 11.134 50.268"]}, "notes_on_the_results": {"warnings": ["In r²SCAN the Fermi level of the clean cell lies at or past a band edge of Si. Carriers then limit the shift, which depends on the method's gap and the slab's thickness."]}, "run_times": ["r²SCAN relaxation in our DFT code, 37 runs (313 to 314 atoms): 611 to 1,263 s each on 16 vCPUs (AMD EPYC).", "search of the dopant's sites with the learned potential PET-MAD (313 atoms): 1,737 s on 16 vCPUs (Intel Xeon).", "r²SCAN single point in our DFT code, 12 runs (2 to 313 atoms): 3 to 389 s each on 16 vCPUs (AMD EPYC).", "r²SCAN single point in our DFT code, 13 runs (313 atoms): 376 to 2,289 s each on 32 vCPUs (AMD EPYC).", "HSE06 single point in our DFT code, 10 runs (313 atoms): 331 to 744 s each on 60 vCPUs (AMD EPYC, Intel Xeon).", "r²SCAN band edges of a bulk crystal in our DFT code, 2 runs (2 atoms): 5 s each on 16 vCPUs (AMD EPYC).", "HSE06 band edges of a bulk crystal in our DFT code (2 atoms): 7 s on 16 vCPUs (AMD EPYC)."]}